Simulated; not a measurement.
{"formula": "CaMgGe", "space_group": "Pnma", "property": "surface energy and band edges", "of": {"face": "(1 0 0)", "termination": "Ca, with Mg at 0.92 Å beneath it as cut"}, "method": {"name": "r²SCAN on a slab, with HSE06 for the band edges that are marked so", "program": "dft", "known_error": "In our tests on ten faces, ionisation energies were on average 0.4 eV off in HSE06 and 0.8 in r²SCAN, and up to 1.1 and 1.7 too low (MgO), and seven faces' affinities 0.3 and 0.4 eV off on average, and up to 0.9 and 1.2; the surface energy is untested."}, "notes": ["The slab is bare and stoichiometric. A learned potential (PET-OMat) chose its cut and starting positions, from which r²SCAN relaxed it, with its middle held. A reconstruction may have been missed."], "caution": "The crystal's structure or ground state is in some doubt; see the notes after the results.", "values": {"surface_energy_J_per_m2": 0.88, "ionisation_energy_eV": 2.04, "electron_affinity_eV": 1.85, "ionisation_energy_hse06_eV": 2.11, "electron_affinity_hse06_eV": 1.82, "gap_at_face_eV": 0.2, "tensile_surface_stress_averaged_over_directions_N_per_m": 0.7, "outer_atoms_move_out_from_slab_middle_A": {"Ca": -0.25}}, "structure": {"cell": {"a": 7.5, "b": 4.439, "c": 8.33}, "sites": [["Ca", "4c", 0.0197, 0.25, 0.1805], ["Mg", "4c", 0.1428, 0.25, 0.5634], ["Ge", "4c", 0.2691, 0.25, 0.8856]], "relaxed_in": "r²SCAN", "starting_structure": "a calculated one from the Materials Project", "slab": {"atoms": 36, "thickness_A": 22.5, "surface_cell": {"a": 4.44, "b": 8.33, "gamma": 90.0}}}, "ground_state": {"method": "r²SCAN", "program": "dft", "energy_above_hull_meV_per_atom": 0, "magnetic_order": "none"}, "notes_on_the_results": {"notes": ["The cut breaks 10.8 Ca–Ge (3.15 Å) and 5.4 Mg–Ge (2.83 Å) bonds per nm², besides 16.2 Ca–Mg (3.31 to 3.48 Å), 5.4 Ca–Ca (3.75 Å) and 5.4 Mg–Mg (3.26 Å) contacts, for the two new faces together.", "The remaining notes are on the crystal's structure and ground state.", "Learned potentials relaxed some other structures of this formula and put them higher, and DFT didn't calculate them, so one may still be lower.", "In r²SCAN, a gap as narrow as this crystal's is often half the real one, or less."]}, "run_times": {"this_property": ["The learned potential PET-OMat, first guess at the structure, which DFT may not use (12 atoms): 9 s on 4 vCPUs (Intel Xeon).", "The learned potential PET-OMat, screening and relaxations of candidate slabs, 3 runs (at most 128 atoms): from 36 s (1 face) to 3.7 min (13 faces) on 16 vCPUs (AMD EPYC), summing to 4.9 min.", "r²SCAN relaxation in a fixed cell, 7 runs (cell with vacuum): from 14 s (24 atoms, 15 k-points, 5 steps) to 58 s (36 atoms, 36 k-points, 4 steps) on 16 vCPUs (AMD EPYC), summing to 3.0 min.", "r²SCAN single point, 6 runs: from 13 s (24 atoms, 28 k-points, cell with vacuum) to 49 s (36 atoms, 65 k-points, cell with vacuum) on 16 vCPUs (AMD EPYC), summing to 2.7 min.", "r²SCAN single point, 6 runs: from 14 s (12 atoms, 140 k-points) to 54 s (24 atoms, 28 k-points, cell with vacuum) on 4 vCPUs (AMD EPYC), summing to 2.5 min.", "r²SCAN single point with band energies, 3 runs (36 atoms, cell with vacuum): from 44 s (28 k-points, bands at 26 k-points) to 77 s (65 k-points, bands at 21 k-points) on 16 vCPUs (AMD EPYC), summing to 3.1 min.", "r²SCAN single point with band energies, 2 runs (12 atoms, bands at 1 k-point): 10 s (54 k-points) and 11 s (72 k-points) on 4 vCPUs (AMD EPYC).", "HSE06 single point with band energies, 2 runs (12 atoms, 54 k-points, bands at 4 k-points): 28 s each on 16 vCPUs (AMD EPYC).", "HSE06 single point, 3 runs (24 atoms, cell with vacuum): from 55 s (8 k-points) to 71 s (12 k-points) on 16 vCPUs (AMD EPYC), summing to 3.2 min.", "Together these used 5.0 vCPU-hours.", "These runs were for 3 cuts of its faces together."]}}